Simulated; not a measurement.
{"formula": "Ca7Au3", "space_group": "P6_3mc", "property": "electric field gradients and quadrupole couplings", "method": {"name": "r²SCAN", "program": "dft", "known_error": "These runs use's own PAW data, which differ from the ground state's."}, "notes": ["The gradients are for atoms at rest. Vzz is the tensor's principal value of largest size. A coupling is the size of eQVzz/h, for the isotope's tabulated quadrupole moment Q (Stone, IAEA, INDC(NDS)-0833, 2021). A site's number counts its element's sites in the structure's order.", "Spin–orbit coupling is left out, which can move the gradients at and beside Au. In our tests it moved some heavy elements' by next to nothing, and Bi's in Bi₂Se₃ by over half."], "caution": "Some of these results are doubtful; see the notes after them.", "structure": {"cell": {"a": 10.407, "c": 6.651}, "sites": [["Ca", "2b", "1/3", "2/3", 0], ["Ca", "6c", 0.1261, 0.8739, 0.21], ["Ca", "6c", 0.4592, 0.5408, 0.5161], ["Au", "6c", 0.1882, 0.8118, 0.7847]], "relaxed_in": "r²SCAN", "starting_structure": "a calculated one from the Open Quantum Materials Database"}, "values": {"sites": {"Ca1": {"Vzz_1e21_V_per_m2": 0.46, "asymmetry": 0.0, "isotope": "43Ca", "quadrupole_coupling_size_MHz": 0.452, "highest_NQR_line_MHz": 0.097}, "Ca2": {"Vzz_1e21_V_per_m2": 2.49, "asymmetry": 0.78, "isotope": "43Ca", "quadrupole_coupling_size_MHz": 2.45, "highest_NQR_line_MHz": 0.492}, "Ca3": {"Vzz_1e21_V_per_m2": 1.88, "asymmetry": 0.42, "isotope": "43Ca", "quadrupole_coupling_size_MHz": 1.85, "highest_NQR_line_MHz": 0.39}, "Au": {"Vzz_1e21_V_per_m2": 12.6, "asymmetry": 0.55, "Vzz_axis": "at 48° to its shortest bond (to Ca)", "isotope": "197Au", "quadrupole_coupling_size_MHz": 167, "highest_NQR_line_MHz": 87.8}}}, "ground_state": {"method": "r²SCAN", "program": "dft", "energy_above_hull_meV_per_atom": 2, "magnetic_order": "none"}, "notes_on_the_results": {"notes": ["By Löwdin's projections in the DFT code, Au's d orbitals hold 9.69 electrons, and dxy + dx²−y² − (dxz + dyz)/2 − dz² is +0.01, with z along the axis of Vzz. These counts move charge from anions to cations, so they compare only between sites with like neighbours, and to about 0.03 electron. A positive imbalance makes Vzz more positive, but uneven p orbitals, which aren't counted, often outweigh it.", "The gradient at Au is less sure than the known error says. Those of linear gold(I) were 11 to 38% too small, and those of square-planar gold(III) up to 1.9 mm/s off, most of all where the measured one is near zero.", "At Ca1, Ca2 and Ca3, a coarser mesh of k-points may change the gradient by up to a quarter, or by 0.04 × 10²¹ V/m² where it is small."]}, "run_times": {"this_property": ["r²SCAN single point with electric field gradients (20 atoms, 360 k-points): 4.4 min on 4 vCPUs (Intel Xeon).", "r²SCAN single point with electric field gradients on a coarser k-mesh as a check (20 atoms, 200 k-points): 3.5 min on 4 vCPUs (Intel Xeon).", "r²SCAN single point (20 atoms, 200 k-points): 55 s on 16 vCPUs (Intel Xeon).", "Together these used 46 vCPU-minutes."]}}